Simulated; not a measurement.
{"formula": "SrAgBiF6", "space_group": "P4_2nm", "property": "effective masses", "method": {"name": "r²SCAN without spin–orbit coupling or phonons, as the bare bands' conductivity masses, averaged over each edge's carriers at 300 K", "program": "The DFT code and BoltzTraP2 26.3.1"}, "notes": ["A carrier's mass is the harmonic mean over directions.", "The distance to the next band is the least at one k-point, among the states within 0.1 eV of the edge.", "Spin–orbit coupling on its heavy atoms can change the masses markedly.", "Coordinates of k are in the reciprocal axes of the conventional cell.", "The remaining notes are on the crystal's structure and ground state.", "r²SCAN puts Cu's and Ag's filled d levels too high, so such a compound's gap is typically 1 to 2 eV too narrow, and can close.", "With spin–orbit coupling a gap in r²SCAN is usually too narrow, so it needn't be nearer the real one than the gap without."], "caution": "Some of these results are doubtful; see the notes after them.", "values": {"electron_mass_mₑ": 2.4, "electron_masses_by_direction_mₑ": {"in the ab plane": 1.8, "along c": 8.0}, "electron_density_of_states_mass_mₑ": 6.0, "effective_density_of_conduction_states_at_300_K_per_cm3": 3.7e+20, "conduction_bottom_at": "near k = (0.5, 0.06, 0.5)", "distance_to_the_next_conduction_band_eV": 0.0, "hole_mass_mₑ": 14, "hole_masses_by_direction_mₑ": {"in the ab plane": 12, "along c": 20}, "hole_density_of_states_mass_mₑ": 15, "effective_density_of_valence_states_at_300_K_per_cm3": 1.4e+21, "valence_top_at": "A", "distance_to_the_next_valence_band_eV": 0.0}, "structure": {"cell": {"a": 5.406, "c": 11.425}, "sites": [["Ag", "2a", 0, 0, 0], ["Sr", "2a", 0, 0, 0.3338], ["Bi", "2a", 0, 0, 0.664], ["F", "4c", 0.1889, 0.1889, 0.5061], ["F", "4c", 0.1871, 0.1871, 0.8155], ["F", "4c", 0.2047, 0.2047, 0.1731]], "relaxed_in": "r²SCAN", "starting_structure": "a calculated one from the Alexandria database"}, "ground_state": {"method": "r²SCAN", "program": "dft", "energy_above_hull_meV_per_atom": 107, "magnetic_order": "none"}, "notes_on_the_results": {"on_the_method": {"known_error": "We have no test on bands as narrow as its holes', whose masses depend strongly on the functional, and whose real carriers often hop as small polarons."}}, "run_times": {"this_property": ["r²SCAN single point with band energies, 2 runs (18 atoms, 32 k-points): 14 s (bands at 2 k-points) and 32 s (bands at 30 k-points) on 4 vCPUs (AMD EPYC).", "r²SCAN single point with band energies, 5 runs (18 atoms, 32 k-points): from 26 s (bands at 39 k-points) to 42 s (bands at 320 k-points) on 16 vCPUs, summing to 2.8 min.", "BoltzTraP2, band interpolation and Boltzmann transport (18 atoms, 6 bands, 417 irreducible k-points): 12 s on 4 vCPUs (AMD EPYC).", "Together these used 48 vCPU-minutes."]}}